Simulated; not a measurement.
{"formula": "HfRhIn5", "space_group": "P4/mmm", "property": "plasma frequency and Fermi velocity", "method": {"name": "r²SCAN", "program": "The DFT code and BoltzTraP2 26.3.1", "known_error": "In our tests on 28 metals, its plasma frequencies missed the measured ones by 13% in the median and were mostly too high, most of all in the magnets Fe and FeSn, at 1.7 and 2.6 times the measured."}, "notes": ["BoltzTraP2 interpolated the bands from 847 irreducible k-points. The sums over the Fermi surface are at 300 K, without spin–orbit coupling. The plasma frequency is Drude's, unscreened. All electrons are taken to have one mean free path λ, which isn't calculated. Correlations that make electrons heavier are left out."], "values": {"plasma_frequency_eV": 5.01, "rms_fermi_velocity_1e5_m_per_s": 7.6, "resistivity_times_mean_free_path_1e-16_ohm_m2": 15.4, "lowest_plasma_frequency_eV": 3.73, "highest_plasma_frequency_eV": 5.54, "resistivity_times_mean_free_path_along_best_axis_1e-16_ohm_m2": 12.7, "resistivity_times_mean_free_path_along_worst_axis_1e-16_ohm_m2": 26.6}, "structure": {"cell": {"a": 4.563, "c": 7.239}, "sites": [["Hf", "1a", 0, 0, 0], ["Rh", "1b", 0, 0, 0.5], ["In", "1c", 0.5, 0.5, 0], ["In", "4i", 0, 0.5, 0.2932]], "relaxed_in": "r²SCAN", "starting_structure": "a calculated one from the Alexandria database"}, "ground_state": {"method": "r²SCAN", "program": "dft", "energy_above_hull_meV_per_atom": 51, "magnetic_order": "none"}, "notes_on_the_results": {"notes": ["The plasma frequency is 5.54 eV in the ab plane and 3.73 along c, with a root mean square of 5.01. On their own k-mesh, these sums have 0.36 states per eV and atom at the Fermi level.", "The resistivity times λ is 12.7 × 10⁻¹⁶ Ω m² in the ab plane and 26.6 along c, with a harmonic mean of 15.4."]}, "run_times": {"this_property": ["r²SCAN single point with band energies, 2 runs (7 atoms, 294 k-points): 14 s (bands at 144 k-points) and 16 s (bands at 60 k-points) on 4 vCPUs.", "r²SCAN single point with band energies, 5 runs (7 atoms, 294 k-points): from 8 s to 16 s (both of those: bands at 320 k-points) on 16 vCPUs, summing to 54 s.", "BoltzTraP2, band interpolation and Boltzmann transport, 4 runs (7 atoms, 5 bands): from 10 s (60 irreducible k-points) to 15 s (847 irreducible k-points) on 4 vCPUs (AMD EPYC), summing to 47 s.", "Together these used 20 vCPU-minutes."]}}